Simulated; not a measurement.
{"formula": "SrSeF6", "space_group": "Fm-3m", "property": "orbital make-up of the electronic states", "method": {"name": "r²SCAN, with Löwdin's projections of the states", "program": "our DFT code", "known_error": "In our tests on 61 crystals, our DFT code and VASP agreed within 0.05 eV on a centre and 1 point on a share nine times in ten, but another choice of orbitals often changes a share by 10 to 60% of itself, and typically moves a centre by 0.1 eV, or by 0.3 for an early metal's d and 0.7 for a metal's p."}, "notes": ["Our DFT code projects the states on free atoms' orbitals, made orthogonal by Löwdin's method, and our own script averages over energy, so counts and shares are approximate.", "A shell's centre is the mean energy of the middle 80% of its filled states, over all its element's atoms, and its marks are the means around their 10% and 90% points. Its count includes its share of the bonds, so a formally empty shell has one too.", "What a shell has below the lowest energy that is counted, as in the 2s bands of N, O and F, is left out, so its count can be short.", "Energies are from the valence-band top, and states are counted down to −12 eV. A shell may have gaps between its marks, so its centre is a mean and needn't be a level. Weight in a distant band can pull a mark far out, and the centre too.", "The shares of the highest filled and the lowest empty state are means over any states that are degenerate with them. Those within 0.3 eV can differ, since a flatter band nearby can outweigh that state.", "The rest of the states lies in shells that aren't named, such as most elements' outer s, or in no orbital, as between the atoms. Most metals' empty p shells aren't projected on, so their neighbours' counts and shares take in part of that weight.", "The empty d shell of Sr is projected on for the shares, and not for the counts.", "The d shell of Sr is wide enough to take in part of the neighbours' states, so its weight in the filled states can be too high.", "These states are calculated without spin–orbit coupling, which would split Se 4p.", "The remaining notes are on the crystal's structure and ground state.", "The gap of a halide in r²SCAN is typically 25 to 35% too narrow, by our tests."], "values": {"filled_shells": {"Se 4p": {"electrons_per_atom": 1.6, "centre_eV": -6.36, "lower_mark_eV": -6.5, "upper_mark_eV": -6.2}, "F 2p": {"electrons_per_atom": 5.5, "centre_eV": -3.23, "lower_mark_eV": -5.6, "upper_mark_eV": -2.1}}, "shares_within_0.3_eV_of_the_valence_band_top_percent": {"F 2p": 71, "Sr 4d": 2, "the rest": 27}, "shares_within_0.3_eV_of_the_conduction_band_bottom_percent": {"Se 4p": 59, "F 2p": 24, "Sr 4d": 4, "the rest": 13}, "shares_of_the_highest_filled_state_percent": {"F 2p": 73, "the rest": 27}, "shares_of_the_lowest_empty_state_percent": {"Se 4p": 59, "F 2p": 22, "the rest": 19}}, "structure": {"cell": {"a": 8.703}, "sites": [["Sr", "4a", 0, 0, 0], ["Se", "4b", 0.5, 0.5, 0.5], ["F", "24e", 0.2773, 0, 0]], "relaxed_in": "r²SCAN", "starting_structure": "a calculated one, made by putting other elements into a structure from the Materials Project or the Crystallography Open Database and relaxing it with the learned potential PET-OMat"}, "ground_state": {"method": "r²SCAN", "program": "our DFT code", "energy_above_hull_meV_per_atom": 116, "magnetic_order": "none"}, "run_times": {"this_property": ["Our DFT code, r²SCAN single point with density of states, 2 runs (8 atoms, 5×5×5 k-mesh, 11×11×11 k-mesh for the density of states): 7 to 12 s each on 4 vCPUs.", "Of these, the runs added for the analysis of the shells (methods run: r²SCAN) used 28 vCPU-seconds.", "Of these, the runs added for the analysis of the band edges (methods run: r²SCAN) used 48 vCPU-seconds.", "A calculation may also rest on runs that weren't added for it."]}}